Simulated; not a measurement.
{"formula": "C10H8CoN8O2", "space_group": "P-1", "property": "orbital make-up of the electronic states", "method": {"name": "r²SCAN+rVV10, with Löwdin's projections of the states", "program": "our DFT code", "known_error": "In our tests on 61 crystals, our DFT code and VASP agreed within 0.05 eV on a centre and 1 point on a share nine times in ten, but another choice of orbitals often changes a share by 10 to 60% of itself, and typically moves a centre by 0.1 eV, or by 0.3 for an early metal's d and 0.7 for a metal's p."}, "notes": ["Our DFT code projects the states on free atoms' orbitals, made orthogonal by Löwdin's method, and our own script averages over energy, so counts and shares are approximate.", "A shell's centre is the mean energy of the middle 80% of its filled states, over all its element's atoms, and its marks are the means around their 10% and 90% points. Its count includes its share of the bonds, so a formally empty shell has one too.", "What a shell has below the lowest energy that is counted, as in the 2s bands of N, O and F, is left out, so its count can be short.", "Energies are from the valence-band top, and states are counted down to −12 eV. A shell may have gaps between its marks, so its centre is a mean and needn't be a level. Weight in a distant band can pull a mark far out, and the centre too.", "The shares of the highest filled and the lowest empty state are means over any states that are degenerate with them. Those within 0.3 eV can differ, since a flatter band nearby can outweigh that state.", "The rest of the states lies in shells that aren't named, such as most elements' outer s, or in no orbital, as between the atoms. Most metals' empty p shells aren't projected on, so their neighbours' counts and shares take in part of that weight.", "The remaining notes are on the crystal's structure and ground state.", "Without a U, the gap in r²SCAN+rVV10 of a compound with moments on an open d shell can be several times too narrow.", "r²SCAN+rVV10 can choose the wrong magnetic order, or give one to a crystal that really has none."], "caution": "The crystal's structure or ground state is in some doubt; see the notes after the results.", "values": {"filled_shells": {"Co 3d": {"electrons_per_atom": 7.2, "centre_eV": -2.04, "lower_mark_eV": -5.5, "upper_mark_eV": -0.2}, "C 2p": {"electrons_per_atom": 2.4, "centre_eV": -5.75, "lower_mark_eV": -9.4, "upper_mark_eV": -2.8}, "O 2p": {"electrons_per_atom": 4.6, "centre_eV": -4.13, "lower_mark_eV": -9.0, "upper_mark_eV": -1.6}, "N 2p": {"electrons_per_atom": 3.2, "centre_eV": -4.83, "lower_mark_eV": -8.3, "upper_mark_eV": -1.5}, "H 1s": {"electrons_per_atom": 0.6, "centre_eV": -6.21, "lower_mark_eV": -9.2, "upper_mark_eV": -4.4}}, "shares_within_0.3_eV_of_the_valence_band_top_percent": {"Co 3d": 81, "N 2p": 10, "C 2p": 5, "O 2p": 3, "the rest": 1}, "shares_within_0.3_eV_of_the_conduction_band_bottom_percent": {"Co 3d": 41, "N 2p": 24, "C 2p": 21, "O 2p": 10, "H 1s": 1, "the rest": 3}, "shares_of_the_highest_filled_state_percent": {"Co 3d": 78, "N 2p": 17, "C 2p": 2, "O 2p": 1, "the rest": 1}, "shares_of_the_lowest_empty_state_percent": {"N 2p": 34, "C 2p": 31, "Co 3d": 19, "O 2p": 12, "H 1s": 1, "the rest": 4}}, "structure": {"cell": {"a": 7.191, "b": 8.929, "c": 10.458, "alpha": 71.32, "beta": 72.94, "gamma": 69.03}, "sites": [["Co", "1a", 0, 0, 0], ["Co", "1g", 0, 0.5, 0.5], ["C", "2i", 0.0165, 0.3342, 0.8168], ["C", "2i", 0.0623, 0.9484, 0.7109], ["C", "2i", 0.1022, 0.7836, 0.5703], ["C", "2i", 0.1094, 0.3, 0.0162], ["C", "2i", 0.3898, 0.1629, 0.3595], ["C", "2i", 0.4058, 0.67, 0.8654], ["C", "2i", 0.482, 0.9295, 0.2476], ["C", "2i", 0.486, 0.0929, 0.2491], ["C", "2i", 0.4977, 0.4002, 0.2452], ["C", "2i", 0.4964, 0.4385, 0.7492], ["O", "2i", 0.3101, 0.371, 0.4676], ["O", "2i", 0.3132, 0.8861, 0.9691], ["N", "2i", 0.0003, 1.0079, 0.8054], ["N", "2i", 0.0122, 0.6006, 0.2942], ["N", "2i", 0.045, 0.2452, 0.9394], ["N", "2i", 0.076, 0.688, 0.5285], ["N", "2i", 0.1464, 0.8947, 0.6008], ["N", "2i", 0.166, 0.3392, 0.0908], ["N", "2i", 0.3961, 0.3123, 0.3587], ["N", "2i", 0.4089, 0.8213, 0.8635], ["H", "2i", 0.3056, 0.1009, 0.4525], ["H", "2i", 0.3204, 0.6084, 0.958], ["H", "2i", 0.3492, 0.6404, 0.2774], ["H", "2i", 0.368, 0.1596, 0.7476], ["H", "2i", 0.3735, 0.8862, 0.3366], ["H", "2i", 0.4202, 0.379, 0.8486], ["H", "2i", 0.417, 0.4555, 0.6684], ["H", "2i", 0.441, 0.9362, 0.1528]], "relaxed_in": "r²SCAN+rVV10", "starting_structure": "a measured one from the Crystallography Open Database"}, "ground_state": {"method": "r²SCAN+rVV10", "program": "our DFT code", "energy_above_hull_meV_per_atom": 370, "magnetic_order": "antiferromagnetic"}, "notes_on_the_results": {"notes": ["The remaining notes are on the crystal's structure and ground state.", "Its volume ends 6% smaller than in the measured structure from which it began."]}, "run_times": {"this_property": ["Our DFT code, r²SCAN+rVV10 single point with density of states (116 atoms, 3×3×3 k-mesh, 210-point k-mesh for the density of states, spin-polarised): 25 min on 16 vCPUs (AMD EPYC)."]}}